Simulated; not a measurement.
{"formula": "CuGeO3", "space_group": "P2_1/c", "property": "effective masses", "method": {"name": "r²SCAN without spin–orbit coupling or phonons, as the bare bands' conductivity masses, averaged over each edge's carriers at 300 K", "program": "The DFT code and BoltzTraP2 26.3.1", "known_error": "We have no test on magnets or on bands as narrow as its electrons' and holes', whose masses depend strongly on the functional, and whose real carriers often hop as small polarons."}, "notes": ["A carrier's mass is the harmonic mean over directions.", "The distance to the next band is the least at one k-point, among the states within 0.1 eV of the edge.", "The moments are held in their order, which a real crystal may have lost at 300 K. Another order, even of nearly the same energy, can halve or double a heavy mass.", "The remaining notes are on the crystal's structure and ground state.", "A real form can lie above another if it is made at high pressure or temperature. DFT can also misrank two forms, as r²SCAN puts rutile above anatase, and hcp Co above bcc.", "r²SCAN can choose the wrong magnetic order, or give one to a crystal that really has none."], "caution": "Some of these results are doubtful; see the notes after them.", "values": {"electron_mass_mₑ": 9.4, "electron_masses_by_direction_mₑ": {"at 5° from c": 7.1, "along b": 7.7, "at 5° from the normal to the bc plane": 20}, "electron_density_of_states_mass_mₑ": 12, "effective_density_of_conduction_states_at_300_K_per_cm3": 9.9e+20, "distance_to_the_next_conduction_band_of_its_spin_eV": 0.0, "hole_mass_mₑ": 6.7, "hole_masses_by_direction_mₑ": {"along b": 4.6, "normal to the ab plane": 5.1, "along a": 26}, "hole_density_of_states_mass_mₑ": 5.2, "effective_density_of_valence_states_at_300_K_per_cm3": 3e+20, "distance_to_the_next_valence_band_of_its_spin_eV": 0.02}, "structure": {"cell": {"a": 4.854, "b": 6.745, "c": 6.254, "beta": 93.64}, "sites": [["Cu", "2a", 0, 0, 0], ["Cu", "2c", 0, 0, 0.5], ["Ge", "4e", 0.4966, 0.2026, 0.2534], ["O", "4e", 0.1517, 0.1133, 0.2541], ["O", "4e", 0.3286, 0.697, 0.5004], ["O", "4e", 0.3421, 0.0449, 0.6837]], "relaxed_in": "r²SCAN", "starting_structure": "a calculated one from the Materials Project"}, "ground_state": {"method": "r²SCAN", "program": "dft", "energy_above_hull_meV_per_atom": 80, "magnetic_order": "antiferromagnetic", "kind_of_order_is_decided_in_this_method": false}, "notes_on_the_results": {"notes": ["Two bands of one spin meet at the conduction bottom.", "HSE06 puts a band edge in another valley, so the masses may differ from these.", "The gap of these bands, 1.19 eV, is well under HSE06's, 3.37, but HSE06 can overstate the gaps of such compounds, so either may be the nearer.", "The magnetic cell is twice as large as the crystal's primitive cell. That folds the bands, so the next band can be the same one, brought from another wavevector.", "The remaining notes are on the crystal's structure and ground state.", "Another structure of this formula, a measured one (COD 1539510) in space group Pmma, lies 44 meV per atom below the crystal.", "The magnetic order is undecided, since the lowest states are too close to rank with confidence.", "Without a U, the gap in r²SCAN of a compound with moments on an open d shell can be several times too narrow."]}, "run_times": {"this_property": ["r²SCAN single point with band energies, 7 runs (40 atoms, 96 k-points, spin-polarised): from 37 s (bands at 32 k-points) to 2.2 min (bands at 276 k-points) on 16 vCPUs (AMD EPYC), summing to 9.7 min.", "BoltzTraP2, band interpolation and Boltzmann transport (40 atoms, 16 bands, 312 irreducible k-points): 8 s on 4 vCPUs (AMD EPYC).", "Together these used 2.6 vCPU-hours."]}}